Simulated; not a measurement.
{"formula": "HfZrO4", "space_group": "P2_1", "property": "lattice thermal conductivity", "of": {"temperature_K": 600}, "method": {"name": "the phonons' Boltzmann equation with three-phonon, four-phonon and isotope scattering, and wave-like tunnelling between branches, on forces from r²SCAN", "program": "The DFT code, phono3py 4.13 and FourPhonon 1.3, with our own scripts for the force constants", "known_error": "In our test of r²SCAN near 300 K on 44 crystals that are bonded in three dimensions, it lay typically 13% above single crystals' measured values and 50% above polycrystals', and one in ten was off by a factor of 2."}, "notes": ["The conductivity is the ordered model's. Scattering by disorder is left out, so the disordered alloy's may be several times lower, above all where it mixes unlike masses.", "The conductivity is a mean over directions, for the perfect lattice as it is at 0 K, whether or not that survives to this temperature.", "The force constants were fitted to the forces in 142 randomly displaced supercells, with Born charges found by perturbation theory with r²SCAN.", "The strongest bonds set the cubic forces' share, which says little of a loosely held atom.", "The carriers' medians are weighted by the heat that each mode carries, and that of the free path needn't be the product of the other two. These medians follow whichever modes still carry the heat, so more scattering can raise them.", "Branches are counted from the lowest at each wavevector.", "The phonons' mesh has 729 wavevectors, and a listed mode's share of the heat is that of all its equivalent wavevectors together. The modes nearest Γ also stand for the longer waves that the mesh misses, so their shares, and those of the lowest frequencies, depend on the mesh.", "Tunnelling between branches is in the conductivity, and is left out of the shares of the heat and of the medians. Tunnelling isn't calculated again for any figure in grains, with one isotope or without four-phonon scattering.", "The grains' walls are taken to scatter every phonon.", "Wavevectors q are in the reciprocal axes of the conventional cell.", "The values leave out spin–orbit coupling.", "The remaining notes are on the crystal's structure and ground state.", "The gap in r²SCAN is typically 20 to 30% too narrow, by our tests."], "values": {"conductivity_W_per_m_K": 4.5, "conductivity_by_axis_W_per_m_K": {"a": 4.4, "b": 5.1, "c": 4.1}, "isotopically_pure_conductivity_W_per_m_K": 4.5, "conductivity_in_100_nm_grains_W_per_m_K": 3.6, "lattice_thermal_diffusivity_mm2_per_s": 1.3, "isochoric_heat_capacity_MJ_per_m3_K": 3.4, "heat_carriers": {"median_free_path_nm": 18, "median_speed_km_per_s": 3.2, "median_lifetime_ps": 4.9, "percent_of_heat_capacity_that_carries_half_the_heat": 0.82}, "frequency_below_which_heat_is_carried_cm-1": {"50%": 73, "90%": 359}, "percent_of_heat_by_frequency_cm-1": {"0 to 50": 27, "50 to 100": 38, "100 to 150": 10, "150 to 200": 8, "200 to 250": 3, "250 to 300": 2, "300 to 350": 1, "350 to 400": 2, "400 to 450": 2, "450 to 500": 1, "over 500": 4}, "percent_of_heat_by_branch": {"1": 22, "2": 30, "3": 20, "4": 1, "5": 1, "6": 2, "7 to 36": 24}, "modes_that_carry_the_most_heat": [{"branch": 3, "at": "q = (0, 1/9, 0)", "equivalent_wavevectors": 2, "frequency_cm-1": 50, "speed_km_per_s": 6.7, "lifetime_ps": 16, "percent_of_heat": 3.0}, {"branch": 2, "at": "q = (0, 1/9, 1/9)", "equivalent_wavevectors": 4, "frequency_cm-1": 39, "speed_km_per_s": 3.7, "lifetime_ps": 30, "percent_of_heat": 2.9}, {"branch": 3, "at": "q = (1/9, 0, 0)", "equivalent_wavevectors": 2, "frequency_cm-1": 51, "speed_km_per_s": 6.7, "lifetime_ps": 14, "percent_of_heat": 2.7}, {"branch": 2, "at": "q = (1/9, 1/9, 0)", "equivalent_wavevectors": 4, "frequency_cm-1": 40, "speed_km_per_s": 3.7, "lifetime_ps": 29, "percent_of_heat": 2.7}, {"branch": 3, "at": "q = (0, 0, 1/9)", "equivalent_wavevectors": 2, "frequency_cm-1": 48, "speed_km_per_s": 6.7, "lifetime_ps": 13, "percent_of_heat": 2.3}, {"branch": 3, "at": "q = (1/9, 1/9, 0)", "equivalent_wavevectors": 4, "frequency_cm-1": 65, "speed_km_per_s": 6.0, "lifetime_ps": 5.6, "percent_of_heat": 1.4}, {"branch": 1, "at": "q = (1/9, 0, 0)", "equivalent_wavevectors": 2, "frequency_cm-1": 24, "speed_km_per_s": 3.3, "lifetime_ps": 31, "percent_of_heat": 1.4}, {"branch": 2, "at": "q = (1/9, 0, 0)", "equivalent_wavevectors": 2, "frequency_cm-1": 29, "speed_km_per_s": 3.9, "lifetime_ps": 23, "percent_of_heat": 1.4}], "heat_capacity_weighted_anharmonic_linewidth_percent_of_frequency": 4.0, "cubic_forces_at_classical_thermal_displacements_percent_of_harmonic": 17, "four_phonon_percent_of_heat_carrying_phonons_scattering": 5, "tunnelling_percent_of_conductivity": 15}, "structure": {"cell": {"a": 5.051, "b": 5.078, "c": 5.267, "beta": 90.03}, "sites": [["Hf", "2a", 0.2324, 0, 0.032], ["Zr", "2a", 0.2341, 0.5011, 0.4687], ["O", "2a", 0.0367, 0.2498, 0.7327], ["O", "2a", 0.0386, 0.7501, 0.7709], ["O", "2a", 0.428, 0.1387, 0.3662], ["O", "2a", 0.4338, 0.6433, 0.133]], "relaxed_in": "r²SCAN", "starting_structure": "an ordered model of a disordered alloy, made by putting other elements into a structure from the Materials Project or the Crystallography Open Database and relaxing it with the learned potential PET-OMat"}, "ground_state": {"method": "r²SCAN", "program": "dft", "energy_above_hull_meV_per_atom": 19, "magnetic_order": "none"}, "notes_on_the_results": {"notes": ["The conductivity would be 5% higher without four-phonon scattering, and unchanged in the relaxation-time approximation.", "Our own correction for the longest sound waves, which phono3py's mesh samples poorly, gives 12% of the conductivity.", "A separate calculation of its harmonic spectrum, by frozen waves, found no imaginary mode at its own wavevectors."]}, "run_times": {"this_property": ["Drawing of randomly displaced supercells: 2 s on 4 vCPUs (AMD EPYC).", "r²SCAN single point, 44 runs: from 8 s (60 atoms, 2×2×2 k-mesh) to 16 s (60 atoms, 9 k-points) on 16 vCPUs (AMD EPYC), summing to 8.8 min.", "r²SCAN single point, 102 runs: from 9 s (36 atoms, 2×2×2 k-mesh) to 29 s (60 atoms, 6 k-points) on 4 vCPUs (AMD EPYC), summing to 31 min.", "r²SCAN DFPT permittivity and Born charges with their ground state (12 atoms, 90 k-points, 90-point k-mesh for the density and further k-points of its own for the field's response): 8 s on 16 vCPUs (AMD EPYC).", "phono3py and FourPhonon, phonon Boltzmann transport with three-phonon scattering and randomly sampled four-phonon processes, after a fit of force constants to given forces (12 atoms, 729 three-phonon q-points): 5.4 min on 16 vCPUs (AMD EPYC).", "Together these used 5.9 vCPU-hours."]}}